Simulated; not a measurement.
{"formula": "WAs2", "space_group": "Cmc2_1", "property": "Bader charges", "method": {"name": "r²SCAN, with Bader's analysis of the density", "program": "our DFT code", "known_error": "In our tests on over 100 crystals, our DFT code's and VASP's mean charges of an element differed by 0.01 e in the median, and by about 0.3 e at most, in perchlorates, where our DFT code's match a calculation with all the electrons."}, "notes": ["Sites are numbered by element in the order of the structure's list, and are given only where an element's atoms differ by 0.05 e or more.", "A Bader charge is not an oxidation state: in a salt it's usually smaller, and in an alloy it also counts how the atoms share the space.", "Our own script averages the atoms' charges, and gives any maximum of the density on a bond between two like atoms of a non-metal or metalloid to those atoms.", "Electrons between the atoms, as in an electride, count as an atom's unless the density has a maximum there.", "The values leave out spin–orbit coupling."], "caution": "The crystal's structure or ground state is in some doubt; see the notes after the results.", "values": {"mean_charges_e": {"W": 0.83, "As": -0.41}, "charges_of_unlike_sites_e": {"As1": -0.36, "As2": -0.47}, "mean_basin_volumes_Å3": {"W": 15.3, "As": 18.0}}, "structure": {"cell": {"a": 3.295, "b": 11.732, "c": 5.308}, "sites": [["W", "4a", 0, 0.0944, 0], ["As", "4a", 0, 0.2962, 0.209], ["As", "4a", 0, 0.4339, 0.8748]], "relaxed_in": "r²SCAN", "starting_structure": "a calculated one from the Alexandria database"}, "ground_state": {"method": "r²SCAN", "program": "our DFT code", "energy_above_hull_meV_per_atom": 68, "magnetic_order": "none"}, "notes_on_the_results": {"notes": ["The remaining notes are on the crystal's structure and ground state.", "Another structure of this formula, one from the Materials Project in space group C2/m, lies 51 meV per atom below the crystal."]}, "run_times": {"this_property": ["Our DFT code, r²SCAN single point with Bader charges (6 atoms, 900 k-points): 44 s on 4 vCPUs (Intel Xeon)."]}}